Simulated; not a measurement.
{"formula": "SrZn2O3", "space_group": "Immm", "property": "large polarons", "method": {"name": "r²SCAN, by Fröhlich's model and Feynman's solution of it, from the band masses, the Born charges and the vibrations at Γ", "program": "dft", "known_error": "In our tests on six simple semiconductors and halides, the electrons' coupling lay within 20% of the value that follows from measurements in five (listed by Devreese, arXiv:cond-mat/0004497) and was half of it in CuCl (whose measured phonon we took from memory), and holes, edges of d or f bands and compounds of Pb, Bi or Po weren't tested."}, "notes": ["Masses are in electron masses, at the polar phonons' energy from each band edge, and α is the Fröhlich coupling. The model leaves out short-range forces, which can trap a carrier whatever its α.", "Here k is in the reciprocal vectors of the cell that is given.", "The remaining notes are on the crystal's structure and ground state.", "The gap of an oxide of Zn, Cd, In or tetravalent Sn in r²SCAN is often half the real one."], "structure": {"cell": {"a": 3.322, "b": 4.261, "c": 10.433}, "sites": [["Sr", "2a", 0, 0, 0], ["Zn", "4i", 0, 0, 0.3119], ["O", "2c", 0.5, 0.5, 0], ["O", "4j", 0.5, 0, 0.1986]], "relaxed_in": "r²SCAN", "starting_structure": "a calculated one from the Open Quantum Materials Database"}, "values": {"electron_frohlich_coupling": 1.68, "electron_polaron_binding_meV": 97, "electron_polaron_mass_m_e": 0.43, "hole_frohlich_coupling": 3.92, "hole_polaron_binding_meV": 233, "hole_polaron_mass_m_e": null, "mean_longitudinal_polar_phonon_meV": 56}, "ground_state": {"method": "r²SCAN", "program": "dft", "energy_above_hull_meV_per_atom": 33, "magnetic_order": "none"}, "notes_on_the_results": {"notes": ["ε∞ is 4.14 and ε₀ is 21.4, and 1/ε∞ − 1/ε₀, as a mean over directions, is 0.192. The longitudinal polar modes that screen most lie between 30 and 77 meV.", "Electrons, at Γ: the conductivity mass is 0.31, and α uses ⟨√m⟩² = 0.30. Summed over the polar modes, α is 1.68, and with a mean phonon of 56 meV the length √(ħ/2mω) is 14.9 Å. The polaron is bound by 96.8 meV, and its mass is 0.43.", "Holes, at the zone-boundary point k = (0.5, 0.5, 0): the conductivity mass is 1.2, and α uses ⟨√m⟩² = 1.7. Summed over the polar modes, α is 3.92, and with a mean phonon of 56 meV the length √(ħ/2mω) is 6.3 Å. The polaron is bound by 233 meV, and its mass is 4.8. With the band's anisotropy, the coupling adds to the polaron's mass, to first order, as α = 6.09 would in a round band. By direction and band, the masses run from about 0.42 to 8.3 or more, so one mass stands for them only roughly. The polaron's mass counts as no value, since at so strong a coupling it rises steeply with any error in α, and the carrier may trap itself.", "Each band within 0.12 eV of an edge is calculated out to 0.4 Å⁻¹ from it, and interpolated smoothly between the calculated directions. The conductivity mass is from the carriers' mean squared speed in those bands, by Boltzmann's weights. Their kT is set to two fifths of the phonons' energy, so that a parabolic band's current would be carried at that energy.", "For the coupling and the range of masses, a band is taken as a parabola in each direction, which understates α and the polaron's mass where it flattens further out. Where it doesn't reach the phonons' energy, the parabola is fitted where it comes nearest to that, and is rough. In the coupling, a split-off band counts by its Boltzmann factor at 300 K, or is left out if it's over 0.04 eV away and flat in some direction. A polaron's mass is the conductivity mass times the factor that Feynman's whole solution gives for the ellipsoid that best fits its band."]}, "run_times": {"this_property": ["r²SCAN DFPT Γ-point phonons, permittivity and Born charges with their ground state (6 atoms, 200 k-points, further k-points of its own for the field's response): 13 s on 16 vCPUs (AMD EPYC).", "r²SCAN single point with band energies, 2 runs (6 atoms, 144 k-points): 7 s (bands at 56 k-points) and 8 s (bands at 91 k-points) on 4 vCPUs (AMD EPYC).", "Together these used 4.5 vCPU-minutes."]}}